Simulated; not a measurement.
{"formula": "Ta2VO6", "space_group": "P4_2/mnm", "property": "pair of antisites", "of": {"defect": "Ta and V on each other's sites", "charge": 0}, "method": {"name": "r²SCAN+U (U = 1 eV on V) supercell, relaxed in a fixed cell", "program": "dft", "known_error": "It wasn't checked against measurement; in seven tests a larger cell changed it by up to 0.34 eV, and may change it by more where the two atoms aren't neighbours or leave their sites."}, "notes": ["Two nearby atoms of unlike elements, from among Ta and V, were exchanged in an antiferromagnetic supercell of 108 atoms that repeats every 10.3 Å, and all atoms were relaxed in the fixed cell.", "Only the neutral defect was calculated, though in a crystal with a gap a charged one may cost less.", "The values leave out spin–orbit coupling.", "The remaining notes are on the crystal's structure and ground state.", "In our tests on oxides, the gap in r²SCAN with a U missed measured ones by 0.5 eV on average, and was about as often too wide as too narrow.", "r²SCAN+U can choose the wrong magnetic order, or give one to a crystal that really has none."], "caution": "Some of these results are doubtful; see the notes after them.", "values": {"energy_to_exchange_two_nearby_atoms_eV": 0.79}, "structure": {"cell": {"a": 4.778, "c": 9.149}, "sites": [["Ta", "4e", 0, 0, 0.3306], ["V", "2a", 0, 0, 0], ["O", "4f", 0.313, 0.313, 0], ["O", "8j", 0.2951, 0.2951, 0.3233]], "relaxed_in": "r²SCAN+U (U = 1 eV on V)", "starting_structure": "a measured one from the Crystallography Open Database"}, "ground_state": {"method": "r²SCAN+U", "program": "dft", "energy_above_hull_meV_per_atom": 0, "magnetic_order": "antiferromagnetic"}, "notes_on_the_results": {"notes": ["The pair is Ta–V (3.03 Å), whose exchange takes 0.79 eV.", "The mean distance to the atoms that were nearest to each site goes from 1.99 to 2.10 Å with V on Ta's site (6 O) and from 2.12 to 2.00 Å with Ta on V's site (6 O, which end at 1.91 to 2.08 Å).", "The exchanged atoms' moments: V +2.0 μB, against +2.1 on its own site. Each is counted in a sphere whose size follows the atom's shortest bond, so part of a change can come from that. The crystal's gap in r²SCAN+U is 0.85 eV, and the swap leaves 1.0 electrons in it, about 0.3 eV above the valence band. Further filled levels lie up to about 0.2 eV above the valence band.", "With a U, electrons can settle in several states. Those beside the swap weren't fully searched, and no start moved an electron between atoms, so a lower state may have been missed.", "A learned potential (PET-OMat) gave DFT its first guess, and found no other low minimum by pushing the atoms around this pair, leaving aside any in which it goes back.", "The remaining notes are on the crystal's structure and ground state.", "Its volume ends 5% larger than in the measured structure from which it began, which is beyond the usual error.", "The lowest calculated mixture of competing phases rests on the fitted energy of V, with which that metal's compounds are usually off by 0.1 eV for each of its atoms, and seldom by over 0.3. Alloys and other metal-rich compounds of V are left out in r²SCAN+U, and one of them might lower the mixture."]}, "run_times": {"this_property": ["The learned potential PET-OMat, relaxations of a supercell with an antisite pair (108 atoms, 1 defect position): 53 s on 16 vCPUs (Intel Xeon).", "r²SCAN+U relaxation in a fixed cell, 2 runs (108 atoms, 12 k-points, spin-polarised): 3.5 min (5 steps) and 3.8 min (6 steps) on 16 vCPUs (AMD EPYC).", "r²SCAN+U single point, 6 runs (spin-polarised): from 16 s (36 atoms, 36 k-points) to 7.7 min (108 atoms, 45 k-points) on 16 vCPUs (AMD EPYC), summing to 14 min.", "Together these used 6.0 vCPU-hours.", "Its runs, timed or not, include those on the perfect crystal."]}}